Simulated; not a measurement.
{"formula": "GeOCl2", "space_group": "Pnna", "property": "band gap", "method": {"name": "HSE06, without phonons or spin–orbit coupling, but for the values that name the coupling", "program": "dft", "known_error": "In our tests on crystals other than halides to which it gave 4 to 6 eV, HSE06 missed 14 measured band gaps by 0.4 eV on average, nearly always too narrow, and 28 edges of absorption by as much, either way."}, "structure": {"cell": {"a": 5.821, "b": 4.68, "c": 14.776}, "sites": [["Ge", "4c", 0.25, 0, 0.1816], ["O", "4d", 0.1079, 0.25, 0.25], ["Cl", "8e", 0.0009, 0.7096, 0.3981]], "relaxed_in": "r²SCAN+rVV10", "starting_structure": "a calculated one from the Alexandria database"}, "values": {"band_gap_eV": 5.62, "gap_type": "direct", "valence_top_at": "Γ", "conduction_bottom_at": "Γ", "least_direct_gap_eV": 5.62, "band_gap_with_spin_orbit_eV": 5.61}, "ground_state": {"method": "r²SCAN+rVV10", "program": "dft", "energy_above_hull_meV_per_atom": 79, "band_gap_eV": 4.61, "magnetic_order": "none"}, "notes_on_the_results": {"notes": ["The gap with spin–orbit coupling is HSE06's, less the 0.01 eV that the coupling takes from the gap in r²SCAN on this structure.", "The remaining notes are on the crystal's structure and ground state.", "Another structure of this formula, one built by analogy in space group P-1, made of separate Ge₄O₄Cl₈ molecules, lies 17 meV per atom below the crystal."]}, "run_times": {"this_property": ["HSE06 single point with band energies (16 atoms, 18 k-points, bands at 6 k-points): 11 s on 16 vCPUs (AMD EPYC).", "r²SCAN single point, 2 runs (16 atoms): 19 s (24 k-points) and 32 s (100 k-points) on 4 vCPUs (Intel Xeon).", "r²SCAN single point with band energies (16 atoms, 24 k-points, bands at 48 k-points): 11 s on 16 vCPUs (AMD EPYC).", "r²SCAN single point with band energies (16 atoms, 24 k-points, bands at 18 k-points): 30 s on 4 vCPUs (Intel Xeon).", "r²SCAN+SOC single point with band energies (16 atoms, 24 k-points, with a search for the band edges over many further k-points): 13 s on 16 vCPUs (AMD EPYC).", "Together these used 15 vCPU-minutes.", "Of these, the runs added for a study of the band edges with spin–orbit coupling (methods run: r²SCAN, r²SCAN+SOC) used 12 vCPU-minutes.", "A calculation may also rest on runs that weren't added for it."]}}